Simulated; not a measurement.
{"formula": "Nb4VMn5", "space_group": "P4/mmm", "property": "Bader charges", "method": {"name": "r²SCAN, with Bader's analysis of the density", "program": "our DFT code", "known_error": "In our tests on over 100 crystals, our DFT code's and VASP's mean charges of an element differed by 0.01 e in the median, and by about 0.3 e at most, in perchlorates, where our DFT code's match a calculation with all the electrons."}, "notes": ["Sites are numbered by element in the order of the structure's list, and are given only where an element's atoms differ by 0.05 e or more.", "A Bader charge is not an oxidation state: in a salt it's usually smaller, and in an alloy it also counts how the atoms share the space.", "Our own script averages the atoms' charges, and gives any maximum of the density on a bond between two like atoms of a non-metal or metalloid to those atoms.", "Electrons between the atoms, as in an electride, count as an atom's unless the density has a maximum there.", "The remaining notes are on the crystal's structure and ground state.", "r²SCAN can give a metal moments that are too large, or that the real one lacks, and can choose the wrong order."], "caution": "The crystal's structure or ground state is in some doubt; see the notes after the results.", "values": {"mean_charges_e": {"Nb": 0.65, "V": 0.57, "Mn": -0.63}, "charges_of_unlike_sites_e": {"Nb1": 0.57, "Nb2": 0.73, "Mn1": -0.74, "Mn2": -0.48, "Mn3": -0.73}, "mean_basin_volumes_Å3": {"Nb": 14.8, "V": 12.0, "Mn": 14.5}}, "structure": {"cell": {"a": 3.044, "c": 15.475}, "sites": [["Nb", "2g", 0, 0, 0.2045], ["Nb", "2g", 0, 0, 0.4013], ["V", "1a", 0, 0, 0], ["Mn", "1d", 0.5, 0.5, 0.5], ["Mn", "2h", 0.5, 0.5, 0.094], ["Mn", "2h", 0.5, 0.5, 0.3021]], "relaxed_in": "r²SCAN", "starting_structure": "a calculated one from the Alexandria database"}, "ground_state": {"method": "r²SCAN", "program": "our DFT code", "energy_above_hull_meV_per_atom": 76, "magnetic_order": "antiferromagnetic", "kind_of_order_is_decided_in_this_method": false}, "notes_on_the_results": {"notes": ["The remaining notes are on the crystal's structure and ground state.", "The magnetic order is undecided, since the lowest states are too close to rank with confidence."]}, "run_times": {"this_property": ["Our DFT code, r²SCAN single point with Bader charges (20 atoms, 324 k-points, spin-polarised): 70 s on 16 vCPUs (AMD EPYC)."]}}